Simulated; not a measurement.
{"formula": "Tl2CdNiF6", "space_group": "Fm-3m", "property": "magnetic ground state among collinear orders", "method": {"name": "r²SCAN+U (U = 2.4 eV on Ni)", "program": "dft", "known_error": "On oxides and halides with a U in our tests, it told rightly whether a magnet has a net moment or is an antiferromagnet in 158 of 184, missed measured ordered moments by 0.3 μB on average, and gave an order to 10 of 11 that really have none. Its competing phases and elements may have used any of our builds. Put on one zero, their energies agreed within 0.13 meV per atom in nine of ten, but about one magnetic run in fifty ended in another state."}, "notes": ["The moments are spins alone, and a site's is that within a sphere whose radius is about 0.4 of its atom's shortest bond.", "The values with spin–orbit coupling rest on a further run, with no atom moved and the spins started along c. All the others leave it out.", "In our tests on five chlorides and bromides, the gap in r²SCAN with a U was up to 1.5 eV too narrow. We have tested no fluoride, whose gap may be several eV too narrow.", "With spin–orbit coupling a gap in r²SCAN+U is usually too narrow, so it needn't be nearer the real one than the gap without."], "caution": "Some of these results are doubtful; see the notes after them.", "structure": {"cell": {"a": 8.478}, "sites": [["Tl", "8c", 0.25, 0.25, 0.25], ["Cd", "4a", 0, 0, 0], ["Ni", "4b", 0.5, 0.5, 0.5], ["F", "24e", 0.2623, 0, 0]], "relaxed_in": "r²SCAN+U (U = 2.4 eV on Ni)", "starting_structure": "a calculated one from the Alexandria database"}, "values": {"magnetic_order": "antiferromagnetic", "kind_of_order_is_decided_in_this_method": true, "net_moment_μB_per_formula_unit": 0.0, "site_moments_μB": {"Ni": [1.75, -1.75]}, "with_spin_orbit": {"sizes_of_spin_moments_μB": {"Ni": 1.75}}, "without_it_on_the_same_k_points": {"sizes_of_spin_moments_μB": {"Ni": 1.75}}, "list_of_orders": [{"order": "the ground state's order (spins opposed in 2/3 of the Ni–Ni pairs at 5.99 Å)", "energy_meV_per_magnetic_atom": -3.8}, {"order": "spins opposed in half of the Ni–Ni pairs at 5.99 Å", "energy_meV_per_magnetic_atom": -2.7}, {"order": "parallel spins", "energy_meV_per_magnetic_atom": 0}, {"order": "no moments", "energy_meV_per_magnetic_atom": 2855}]}, "ground_state": {"method": "r²SCAN+U", "program": "dft", "energy_above_hull_meV_per_atom": 0}, "notes_on_the_results": {"notes": ["By their coarse meshes of k-points, the list's energies can be several meV off.", "Spins are opposed in 2/3 of the Ni–Ni pairs at 5.99 Å and in none at 8.48 Å. The spins form alternating (100) layers, 4.2 Å apart.", "This is the lowest state found from four collinear starts. The list's distances and energies, per Ni, are from rougher runs with fewer k-points, on the structure relaxed from parallel spins. With the full k-points, and relaxed only where that promised a gain, this state lies 3.8 meV per Ni below parallel spins. Relaxing this order promised next to no gain, so its structure is the one to which the parallel start relaxed. In the list, the state at +2855 is a metal."]}}